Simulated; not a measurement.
{"formula": "La3Pd2Zn4", "space_group": "C2/m", "property": "electric field gradients and quadrupole couplings", "method": {"name": "r²SCAN", "program": "our DFT code", "known_error": "In our tests on 74 crystals, 83 quadrupole couplings of various elements lay typically 10% from the measured ones, and within 25% four times in five, though small ones can be far off."}, "notes": ["The gradients are for atoms at rest. Vzz is the tensor's principal value of largest size. A coupling is the size of eQVzz/h, for the isotope's tabulated quadrupole moment Q (Stone, IAEA, INDC(NDS)-0833, 2021). A site's number counts its element's sites in the structure's order.", "The gradient at Pd is what is left of large parts that cancel. In our repeats of gradients over 0.3 × 10²¹ V/m² that passed our other checks, our DFT code's and VASP's sizes differed by over a quarter at 3 of 36 sites of Pd and 12 of 55 of Pt."], "caution": "Some of these results are doubtful; see the notes after them.", "values": {"sites": {"La1": {"Vzz_1e21_V_per_m2": 2.05, "asymmetry": 0.3, "Vzz_axis": "at 66° to its shortest bond (to Pd)", "isotope": "139La", "quadrupole_coupling_size_MHz": 10.2, "highest_NQR_line_MHz": 2.17}, "La2": {"Vzz_1e21_V_per_m2": -1.26, "asymmetry": 0.04, "Vzz_axis": "along its bonds to Pd and Zn", "isotope": "139La", "quadrupole_coupling_size_MHz": 6.28, "highest_NQR_line_MHz": 1.34}, "Pd": {"Vzz_1e21_V_per_m2": 11.8, "asymmetry": 0.42, "isotope": "105Pd", "quadrupole_coupling_size_MHz": 188, "highest_NQR_line_MHz": 54.6}, "Zn1": {"Vzz_1e21_V_per_m2": 7.66, "asymmetry": 0.06, "isotope": "67Zn", "quadrupole_coupling_size_MHz": 22.6, "highest_NQR_line_MHz": 6.77}, "Zn2": {"Vzz_1e21_V_per_m2": 8.27, "asymmetry": 0.01, "isotope": "67Zn", "quadrupole_coupling_size_MHz": 24.4, "highest_NQR_line_MHz": 7.32}}}, "structure": {"cell": {"a": 11.147, "b": 4.459, "c": 8.696, "beta": 109.99}, "sites": [["La", "2a", 0, 0, 0], ["La", "4i", 0.3241, 0, 0.3414], ["Pd", "4i", 0.3939, 0, 0.7278], ["Zn", "4i", 0.0425, 0, 0.3797], ["Zn", "4i", 0.2756, 0, 0.9447]], "relaxed_in": "r²SCAN", "starting_structure": "a calculated one from the Alexandria database"}, "ground_state": {"method": "r²SCAN", "program": "our DFT code", "energy_above_hull_meV_per_atom": 24, "magnetic_order": "none"}, "notes_on_the_results": {"notes": ["At La1, a coarser mesh of k-points changes the gradient by 7%.", "At La2, a coarser mesh of k-points changes the gradient by 8%.", "At Pd, Zn1 and Zn2, a coarser mesh of k-points may change the gradient by up to a quarter, or by 0.04 × 10²¹ V/m² where it is small."]}, "run_times": {"this_property": ["Our DFT code, r²SCAN single point with electric field gradients, 2 runs (9 atoms): 22 s (972 k-points) and 39 s (1,944 k-points) on 16 vCPUs (AMD EPYC)."]}}